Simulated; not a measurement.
{"formula": "Co4Al3Si", "space_group": "P4/mmm", "property": "plasma frequency and Fermi velocity", "method": {"name": "r²SCAN", "program": "The DFT code and BoltzTraP2 26.3.1", "known_error": "In our tests on 28 metals, its plasma frequencies missed the measured ones by 13% in the median and were mostly too high, most of all in the magnets Fe and FeSn, at 1.7 and 2.6 times the measured."}, "notes": ["BoltzTraP2 interpolated the bands from 1356 irreducible k-points. The sums over the Fermi surface are at 300 K, without spin–orbit coupling. The plasma frequency is Drude's, unscreened. All electrons are taken to have one mean free path λ, which isn't calculated. Correlations that make electrons heavier are left out.", "These are the figures of the magnetic order that is given, and can change much with that order.", "The remaining notes are on the crystal's structure and ground state.", "r²SCAN puts the magnetic metals Cr, Fe and Co too low in energy beside many of their compounds, so one that has been made can seem unstable, most of all where that element is among its competing phases.", "r²SCAN can give a metal moments that are too large, or that the real one lacks, and can choose the wrong order."], "structure": {"cell": {"a": 2.798, "c": 11.334}, "sites": [["Co", "2g", 0, 0, 0.1271], ["Co", "2g", 0, 0, 0.3852], ["Al", "1c", 0.5, 0.5, 0], ["Al", "2h", 0.5, 0.5, 0.2524], ["Si", "1d", 0.5, 0.5, 0.5]], "relaxed_in": "r²SCAN", "starting_structure": "a calculated one from the Alexandria database"}, "values": {"plasma_frequency_eV": 4.48, "rms_fermi_velocity_1e5_m_per_s": 5.38, "resistivity_times_mean_free_path_1e-16_ohm_m2": 14.3, "lowest_plasma_frequency_eV": 4.41, "highest_plasma_frequency_eV": 4.61, "resistivity_times_mean_free_path_along_best_axis_1e-16_ohm_m2": 14.2, "resistivity_times_mean_free_path_along_worst_axis_1e-16_ohm_m2": 14.4, "spin_polarisation_of_current_percent": 33}, "ground_state": {"method": "r²SCAN", "program": "dft", "energy_above_hull_meV_per_atom": 13, "magnetic_order": "ferromagnetic"}, "notes_on_the_results": {"notes": ["The plasma frequency is 4.41 eV in the ab plane and 4.61 along c, with a root mean square of 4.48.", "The resistivity times λ is 14.2 × 10⁻¹⁶ Ω m² in the ab plane and 14.4 along c, with a harmonic mean of 14.3.", "The mean plasma frequency is 3.65 eV for the majority spin and 2.59 eV for the minority spin, which add in squares. In these sums the two spins have 0.23 and 0.07 states per eV and atom, with root-mean-square velocities of 5.00 and 6.52 × 10⁵ m/s. With one relaxation time, the current's spin polarisation is 33%, in favour of the majority spin."]}, "run_times": {"this_property": ["r²SCAN single point with band energies, 8 runs (8 atoms, 1,176 k-points, spin-polarised): from 14 s (bands at 98 k-points) to 19 s (bands at 678 k-points) on 16 vCPUs (AMD EPYC), summing to 2.1 min.", "BoltzTraP2, band interpolation and Boltzmann transport, 4 runs (8 atoms, 15 bands): from 10 s (98 irreducible k-points) to 23 s (1,356 irreducible k-points) on 4 vCPUs (Intel Xeon), summing to 59 s.", "Together these used 38 vCPU-minutes."]}}